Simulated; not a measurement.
{"formula": "YSiO2N", "space_group": "C2/c", "property": "point defect", "of": {"defect": "N on O's site", "site": ["O", "8f", 0.1641, 0.4841, 0.7028]}, "method": {"name": "HSE06 supercell at one k-point, with the atoms held where r²SCAN left them after a search in PBEsol, and corrected for its size", "program": "VASP 6.6.1, with our DFT code for the band gap and the permittivities, and pydefect 0.10.1 for the correction"}, "notes": ["Each charge's spin was chosen at a k-point that splits degenerate levels, and in PBEsol unless another came close there, so a higher one may be the true one. Only the nearest neighbours are listed, so longer bonds may be left out.", "The remaining notes are on the crystal's structure and ground state.", "The gap in r²SCAN is typically 20 to 30% too narrow, by our tests."], "caution": "Some of these results are doubtful; see the notes after them.", "values": {"host_band_gap_eV": 5.77, "stable_charges": [1, 0, -1], "transition_levels": [{"charges": "+1/0", "above_valence_band_eV": 1.04, "below_conduction_band_eV": 4.73}, {"charges": "0/-1", "above_valence_band_eV": 1.37, "below_conduction_band_eV": 4.4}]}, "structure": {"cell": {"a": 7.03, "b": 12.197, "c": 18.19, "beta": 90.86}, "sites": [["Y", "4a", 0, 0, 0], ["Y", "4e", 0, 0.0084, 0.25], ["Y", "4e", 0, 0.3186, 0.25], ["Y", "4e", 0, 0.6551, 0.25], ["Y", "8f", 0.0196, 0.3344, 0.5006], ["Si", "8f", 0.0798, 0.1722, 0.6288], ["Si", "8f", 0.205, 0.2106, 0.1211], ["Si", "8f", 0.2161, 0.4562, 0.125], ["O", "8f", 0.1383, 0.1535, 0.1982], ["O", "8f", 0.1435, 0.1555, 0.042], ["O", "8f", 0.1641, 0.4841, 0.7028], ["O", "8f", 0.1663, 0.483, 0.5465], ["O", "8f", 0.1942, 0.1769, 0.708], ["O", "8f", 0.1966, 0.175, 0.5516], ["N", "8f", 0.0421, 0.0524, 0.8732], ["N", "8f", 0.0538, 0.2888, 0.8746], ["N", "8f", 0.0966, 0.3355, 0.123]], "relaxed_in": "r²SCAN", "starting_structure": "a measured one from the Crystallography Open Database"}, "ground_state": {"method": "r²SCAN", "program": "our DFT code", "energy_above_hull_meV_per_atom": 0, "magnetic_order": "none"}, "notes_on_the_results": {"notes": ["By its imaginary polar vibration the perfect crystal would distort at 0 K, and these numbers are for the undistorted form.", "Charges from +1 to −1 were calculated, in a supercell of 180 atoms whose images lie 12.2 Å apart. There, at one mean-value k-point, away from Γ, VASP relaxed twelve defect structures with PBEsol, and then, with r²SCAN, the best at each charge that the defect held. A relaxation stops, often at its first step in the second functional, once it is predicted to gain under 4 meV more in the first or 8 meV in the second, and that gain is counted. One that runs out of steps may have up to 50 meV left. The size correction (after Kumagai and Oba) uses a static permittivity taken as 11 to 32 by axis. In our DFT code's perturbation theory with r²SCAN a polar vibration is imaginary, at 31i cm⁻¹, so the crystal has no static permittivity of its own, and that vibration is taken as real and very soft. Of three sites it is on the one that is lowest at a charge of −1, by 0.02 and 0.16 eV in PBEsol. Its other charges were started only there, and on another site its levels may differ. Of the six sites that O has, only three were calculated.", "VASP then ran HSE06 on three of the defect's structures and on the perfect cell, with the atoms held. Those are the states that were stable in r²SCAN or might become so, and the hybrid hasn't tested any other charge. The valence-band top is the perfect cell's highest level, moved by r²SCAN's step from its k-point to the true top, and the gap of 5.8 eV is HSE06's by our DFT code.", "As the Fermi level rises through the gap, the defect's charge goes from +1 to 0, then −1. (+1/0) lies 1.04 eV above the valence-band top and 4.73 eV below the conduction-band bottom. (0/−1) lies 1.37 eV above the valence-band top and 4.40 eV below the conduction-band bottom.", "Counting from the valence-band top, the study from r²SCAN's energies, in the same gap, has (+1/0) at 1.14 eV; (0/−1) at 1.45 eV.", "At a charge of −1, it has 1 Si at 1.68 Å and 3 Y at 2.19 to 2.38 Å, where O had 1 Si at 1.64 Å and 2 Y at 2.23 to 2.50 Å. At a charge of 0, with one unpaired electron and 76% of the atoms' spin on one N, it has 1 Si at 1.71 Å and 2 Y at 2.31 to 2.50 Å, where O had 1 Si at 1.64 Å and 2 Y at 2.23 to 2.50 Å. At a charge of +1, with two unpaired electrons and 72% of the atoms' spin on one N, it has 1 Si at 1.73 Å and 1 Y at 2.34 Å, where O had 1 Si at 1.64 Å and 1 Y at 2.23 Å, and lies 0.4 Å off the site.", "HSE06 often makes so wide a gap too narrow, by a few tenths of an eV or, in the widest, by over 2 eV, so levels may lie further from one edge or both than is given, and one just inside the true gap may be missed."], "on_the_method": {"known_error": "This sort of defect wasn't checked systematically, but donors' levels deeper than 0.1 eV were 0.3 eV from measured ones on average, and anion vacancies' 0.5 eV."}}, "run_times": {"this_property": ["Our DFT code, r²SCAN single point (60 atoms, 12 k-points): 6 s on 16 vCPUs (AMD EPYC).", "Our DFT code, HSE06 single point with band energies (60 atoms, 9 k-points, bands at 4 k-points): 9.0 min on 16 vCPUs (AMD EPYC).", "Our DFT code, r²SCAN single point with band energies (60 atoms, 30 k-points, bands at 4 k-points): 13 s on 16 vCPUs (AMD EPYC).", "Our DFT code, r²SCAN DFPT Γ-point phonons, permittivity and Born charges with their ground state (60 atoms, 12 k-points, further k-points of its own for the field's response): 3.6 min on 16 vCPUs (AMD EPYC).", "pydefect, finite-size charge corrections, 13 runs: 2 to 4 s each on 4 vCPUs, summing to 33 s.", "Its runs, timed or not, include those on the perfect crystal, and the semilocal search for the defect's structures."]}}